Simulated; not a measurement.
{"formula": "ThO2", "space_group": "Fm-3m", "property": "the thermal expansion, the Grüneisen parameter, and the volume and bulk modulus when warm", "method": {"name": "quasi-harmonic phonons, starting from the crystal as relaxed in r²SCAN", "program": "The DFT code; the learned potential PET-MAD; the learned potential PET-OMat", "settings": {"functional": "r2SCAN", "axes": false}, "run_in": "r²SCAN", "by_quantity": ["bulk modulus: r²SCAN, Reuss's bound at 300 K", "Grüneisen parameter, linear thermal expansion: r²SCAN, quasi-harmonic to first order, at 300 K", "heat capacity: r²SCAN, quasi-harmonic to first order, at constant pressure, with the electrons' part, if any, at 300 K", "mean linear thermal expansion: r²SCAN, quasi-harmonic to first order"], "in_general": "Phonons at a few wavevectors are calculated with the crystal pulled and pushed, after relaxing it in the chosen functional. Grüneisen's relation gives the expansion, at the volume of 0 K. Further anharmonicity and magnetic disorder are left out. For 50 simple crystals at 300 K, PBEsol and r²SCAN were typically 5–10% off measurement, and one time in ten a quarter off (Adachi, 2009; Corruccini and Gniewek, 1961; others). The DFT code gives the forces and stresses. Our own scripts take the compliance and the phonons by finite differences, and sum over the modes. Learned potentials, on structures that they relaxed, usually guide the choice of wavevectors and swelling.", "caveats": ["Learned potentials only chose its wavevectors and screened its stability.", "This first-order formula was chosen here over the full quasi-harmonic one because it matched measured expansions better, and this crystal may have been among those compared."]}, "values": {"mean_linear_thermal_expansion_at_300_K_by_r²SCAN_in_10⁻⁶/K": 8.3, "mean_linear_thermal_expansion_from_300_to_1000_K_by_r²SCAN_in_10⁻⁶/K": 9.2, "mean_Grüneisen_parameter_at_300_K_by_r²SCAN": 2.11, "thermal_pressure_coefficient_at_300_K_by_r²SCAN_in_MPa/K": 4.9, "Reuss_bulk_modulus_at_300_K_by_r²SCAN_in_GPa": "193.2 (and 200.2 at 0 K without vibrations)", "heat_capacity_at_constant_pressure_at_300_K_by_r²SCAN_in_J/(K·mol_of_atoms)": 20.9, "volume_at_300_K_with_vibrations_by_r²SCAN_in_Å³_per_atom": "14.8 (and 14.65 without them)", "mean_linear_thermal_expansion_at_300_K_in_the_full_quasi-harmonic_approximation_by_r²SCAN_in_10⁻⁶/K": 8.7, "share_of_the_positive_part_of_the_expansion_at_300_K_that_modes_with_a_negative_Grüneisen_parameter_cancel_by_r²SCAN_in_%": 0}, "structure": {"cell": {"a": 5.602}, "sites": [["Th", "4a", 0, 0, 0], ["O", "8c", 0.25, 0.25, 0.25]], "relaxed_in": "r²SCAN", "starting_structure": "a measured one from the Crystallography Open Database"}, "notes_on_the_results": {"notes": ["Thermal expansion, quasi-harmonic to first order, in the DFT code with r²SCAN. The phonons are frozen waves at 5 special wavevectors, in supercells of up to 12 atoms, with the crystal pulled and pushed by up to 0.8%. The wavevectors were chosen by the learned potentials PET-MAD and PET-OMat, which give 8.2 and 9.4 × 10⁻⁶/K for the mean coefficient, on structures that the potentials relaxed and DFT didn't. In our tests such a set typically missed a denser one's mean coefficient by 1%, and one time in ten by 4%.", "At 300 K the mean linear coefficient is 8.3 × 10⁻⁶/K. The mean coefficient is 4.0 at 100 K, 7.1 at 200 K, 8.9 at 400 K, 9.1 at 500 K, 9.4 at 700 K, 9.6 at 1000 K and 9.6 at 1300 K, and averages 9.2 from 300 to 1000 K. The modes and the stiffness are kept as at 0 K, so a real crystal's coefficient usually rises further when hot.", "At 300 K the coefficient is the mean Grüneisen parameter, 2.11, times the heat capacity, 2.32 J/(K cm³), over three times the bulk modulus, 196.4 GPa by Reuss's bound, all at the volume that zero-point motion gives at 0 K. The first two multiply to the thermal pressure coefficient, by which the pressure rises at fixed volume: 4.90 MPa/K. The full quasi-harmonic approximation, which lets the crystal soften as it swells and here, as a simplification, takes each frequency as a straight line in the strain, gives 8.7 × 10⁻⁶/K, and in insulators tends to overshoot.", "The lowest third of the modes, at 124 cm⁻¹ on average and with 96% of their kinetic energy on Th, have a Grüneisen parameter of 2.18, and add 3.4 × 10⁻⁶/K to the mean coefficient. For the middle third (297 cm⁻¹, 97% on O) those are 2.64 and 3.5, and for the highest (475 cm⁻¹, 99% on O) 1.34 and 1.4. In our test, a finer set of wavevectors typically moved such a parameter by under 0.1, but by up to 0.4, and a frequency by up to 6%. No mode at these wavevectors has a negative Grüneisen parameter.", "Zero-point motion changes the static crystal's volume by +0.56%, and warming to 300 K by a further +0.46%, which makes 14.80 Å³ per atom. That takes the bulk modulus from the static crystal's 200.2 GPa to 193.2. The heat capacity at 300 K is 20.6 J/(K·mol of atoms) at constant volume, and 20.9 at constant pressure.", "The calculated modes' frequencies follow, in cm⁻¹ at the volume of 0 K, with each one's Grüneisen parameter under an even pressure in brackets. At q = (1/4, 1/4, 1/4), which stands for 12.5% of the zone: 2 × 72 (1.17), 126 (2.29), 2 × 293 (2.62), 424 (1.40), 2 × 427 (1.50), 557 (1.14). At q = (1/2, 0, 0), which stands for 12.5% of the zone: 2 × 76 (2.31), 158 (1.11), 2 × 257 (3.29), 353 (1.91), 2 × 444 (1.39), 581 (1.09). At q = (3/4, 1/4, 1/4), which stands for 37.5% of the zone: 101 (2.45), 127 (2.45), 175 (2.39), 264 (2.94), 293 (2.58), 299 (2.13), 420 (1.44), 443 (1.26), 570 (1.14). At q = (1/2, 1/2, 0), which stands for 25.0% of the zone: 95 (2.02), 120 (2.52), 162 (2.07), 240 (3.66), 354 (1.68), 362 (1.79), 371 (1.82), 454 (1.22), 559 (1.17). At W, which stands for 12.5% of the zone: 112 (2.96), 2 × 165 (2.00), 210 (4.38), 235 (3.75), 2 × 368 (1.63), 464 (1.19), 574 (1.14). Here q is in the reciprocal axes of the conventional cell.", "In DFT the crystal is stable at the wavevectors that were calculated, near the volume that zero-point motion gives it, and hasn't been tested elsewhere. It is stable throughout the zone in the learned potentials PET-MAD and PET-OMat, on structures that the potentials relaxed and DFT didn't. Left out are defects, melting and other changes of phase, and any anharmonicity beyond the modes' shift with strain."], "on_the_method": {"caveats": ["The wavevectors were chosen by the learned potentials PET-MAD and PET-OMat, which give 8.2 and 9.4 × 10⁻⁶/K for the mean coefficient, on structures that the potentials relaxed and DFT didn't. In our tests such a set typically missed a denser one's mean coefficient by 1%, and one time in ten by 4%.", "For the middle third (297 cm⁻¹, 97% on O) those are 2.64 and 3.5, and for the highest (475 cm⁻¹, 99% on O) 1.34 and 1.4. In our test, a finer set of wavevectors typically moved such a parameter by under 0.1, but by up to 0.4, and a frequency by up to 6%."]}}, "run_times": {"this_calculation": ["The learned potential PET-MAD, relaxation, and quasi-harmonic phonons in supercells (3-atom unit cell): 41 s on 4 vCPUs (Intel Xeon).", "The learned potential PET-OMat, relaxation, and quasi-harmonic phonons in supercells (3-atom unit cell): 25 s on 4 vCPUs (Intel Xeon).", "r²SCAN single point, 24 runs: from 3 s (3 atoms, 8×8×8 k-mesh) to 26 s (12 atoms, 60 k-points) on 4 vCPUs, summing to 5.4 min.", "Together these used 26 vCPU-minutes."]}}